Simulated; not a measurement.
{"formula": "Y4Co2Cu", "space_group": "Cm", "property": "relaxed structure and formation energy", "method": {"name": "r²SCAN", "program": "dft", "known_error": "On magnetic metals in our tests, it missed measured formation enthalpies by 0.08 eV per atom and volumes by 2% on average. Its competing phases and elements may have used any of our builds. Put on one zero, their energies agreed within 0.13 meV per atom in nine of ten, but about one magnetic run in fifty ended in another state."}, "notes": ["A learned potential took the relaxation's first steps, and DFT finished it. No distortion of lower symmetry was looked for, except any that an order of spins or orbitals brings, so the crystal may be unstable against one.", "The hull is built from a list of measured and predicted phases of these elements, in the same method. Most of those were relaxed by a learned potential and then loosely by DFT, which in a few left the potential's cell as it was.", "In our tests the cohesive energies of 22 transition metals missed by 0.4 eV per atom on average, and a compound carries its elements' errors in proportion.", "The states at the Fermi level are averaged over about 0.1 eV.", "A label such as Y1 counts that element's sites, in the structure's order.", "The formation energy is relative to hcp Y (ferromagnetic in r²SCAN, unlike the real metal; the moments lower that metal by about 40 meV per Y atom), ferromagnetic fcc Co (lower in r²SCAN than its usual form) and fcc Cu.", "Our list of phases has no other structure of this formula, so none was compared.", "r²SCAN puts the magnetic metals Cr, Fe and Co too low in energy beside many of their compounds, so one that has been made can seem unstable, most of all where that element is among its competing phases. In our tests, the formation energies of CoSb, Co₂P, Zr₂Co, HfCo₂, FeGe, FeSi and Cr₃Si lay about 0.1 to 0.2 eV per atom above measured ones, but those of Pt's alloys with Cr or Fe (CrPt₃, FePt, FePt₃ and Fe₃Pt) lay about as far below.", "r²SCAN can give a metal moments that are too large, or that the real one lacks, and can choose the wrong order."], "caution": "Some of these results are doubtful; see the notes after them.", "values": {"formation_energy_eV_per_atom": -0.035, "energy_above_hull_meV_per_atom": 101, "cohesive_energy_eV_per_atom": 4.3, "band_gap_eV": 0.0, "states_at_fermi_level_per_eV_per_atom": 0.61, "unenhanced_sommerfeld_coefficient_mJ_per_K2_per_mol_of_atoms": 1.43, "density_g_per_cm3": 5.43, "volume_Å3_per_atom": 23.45, "magnetic_order": "ferrimagnetic", "kind_of_order_is_decided_in_this_method": false, "net_moment_μB_per_formula_unit": 0.67, "dimensions_of_bonding": 3, "is_polar": true, "nearest_neighbours_Å": {"Co–Co": 2.26, "Co–Cu": 2.49, "Y–Co": 2.69, "Y–Cu": 2.85}, "neighbours": {"Y1": "3 Co at 2.92 Å, 2 Cu at 2.93 and 2.96 Å and 6 Y (2 at 3.54, 2 at 3.66 and 2 at 3.71 Å)", "Y2": "3 Co (2 at 2.88 and 1 at 3.45 Å), 2 Cu at 2.90 and 3.03 Å and 6 Y (2 at 3.54, 2 at 3.56 and 2 at 3.68 Å)", "Y3": "4 Co (1 at 2.73, 2 at 2.94 and 1 at 3.00 Å), 1 Cu at 3.07 Å and 7 Y at 3.57 to 3.78 Å", "Y4": "4 Co (1 at 2.76, 2 at 2.88 and 1 at 3.21 Å), 1 Cu at 3.04 Å and 7 Y at 3.47 to 3.73 Å", "Y5": "4 Co at 2.75 to 3.04 Å, 2 Cu at 2.94 and 2.99 Å and 8 Y at 3.54 to 3.84 Å", "Y6": "3 Co (1 at 2.69, 1 at 2.85 and 1 at 2.91 Å), 2 Cu at 2.85 and 2.95 Å and 8 Y at 3.47 to 3.78 Å", "Co1": "7 Y at 2.69 to 3.21 Å", "Co2": "2 Co at 2.26 Å (122° apart) and 7 Y (6 at 2.73 to 2.97 and 1 at 3.45 Å)", "Co3": "1 Co at 2.26 Å, 1 Cu at 2.49 Å (Co–Co–Cu 116°) and 7 Y at 2.85 to 3.04 Å", "Cu1": "7 Y at 2.85 to 3.07 Å", "Cu2": "2 Co at 2.49 Å (110° apart) and 7 Y at 2.90 to 3.04 Å"}, "shortest_distances_of_other_pairs_Å": {"Cu–Cu": 3.79}, "lowest_mixture_of_other_formulas": [{"formula": "YCo", "space_group": "R-3m", "share_of_atoms": 0.571, "formation_energy_eV_per_atom": -0.116, "structure_is_from": "the Materials Project"}, {"formula": "YCu", "space_group": "Pnma", "share_of_atoms": 0.286, "formation_energy_eV_per_atom": -0.242, "structure_is_from": "the Materials Project"}, {"formula": "Y", "share_of_atoms": 0.143}], "energy_above_that_mixture_meV_per_atom": 101}, "structure": {"cell": {"a": 11.285, "b": 8.007, "c": 7.688, "beta": 109.09}, "sites": [["Y", "2a", 0, 0, 0], ["Y", "2a", 0.0069, 0, 0.5022], ["Y", "2a", 0.5007, 0, 0.0114], ["Y", "2a", 0.5137, 0, 0.5007], ["Y", "4b", 0.2179, 0.2395, 0.8618], ["Y", "4b", 0.2405, 0.2357, 0.3627], ["Co", "2a", 0.2736, 0, 0.1334], ["Co", "2a", 0.3301, 0, 0.6654], ["Co", "4b", 0.4333, 0.2458, 0.7116], ["Cu", "2a", 0.7881, 0, 0.1463], ["Cu", "2a", 0.7987, 0, 0.6445]], "relaxed_in": "r²SCAN", "before_relaxation": {"source": "a calculated one from the Alexandria database", "space_group": "Cm", "cell": {"a": 11.171, "b": 8.154, "c": 7.523, "beta": 109.7}, "sites": [["Y", "2a", 0, 0, 0], ["Y", "2a", 0.005, 0, 0.5184], ["Y", "2a", 0.4943, 0, 0.0001], ["Y", "2a", 0.5028, 0, 0.5146], ["Y", "4b", 0.2166, 0.2368, 0.868], ["Y", "4b", 0.231, 0.234, 0.3701], ["Co", "2a", 0.2801, 0, 0.1486], ["Co", "2a", 0.2932, 0, 0.649], ["Co", "4b", 0.4346, 0.2493, 0.7229], ["Cu", "2a", 0.7869, 0, 0.154], ["Cu", "2a", 0.7897, 0, 0.6486]]}}, "notes_on_the_results": {"notes": ["The magnetic order is undecided, since the lowest states are too close to rank with confidence."]}, "run_times": {"relaxation_and_ground_state": ["The learned potential PET-OMat, first guess at the structure, which DFT may not use (14 atoms): 7 s on 4 vCPUs (AMD EPYC).", "r²SCAN single point (14 atoms, 30 k-points, spin-polarised): 8.1 min on 4 vCPUs (AMD EPYC).", "r²SCAN single point, 2 runs (14 atoms, 144 k-points, spin-polarised, light settings): 82 s to 9.5 min each on 16 vCPUs (AMD EPYC).", "r²SCAN relaxation, 2 runs (spin-polarised): 1.7 min (14 atoms, 144 k-points, 8 steps) and 4.1 min (28 atoms, 72 k-points, 5 steps) on 16 vCPUs.", "r²SCAN single point, 21 runs: from 28 s (14 atoms, 144 k-points, light settings) to 6.4 min (28 atoms, 72 k-points, spin-polarised, light settings) on 16 vCPUs, summing to 43 min.", "r²SCAN single point with band energies (14 atoms, 294 k-points, bands at 205 k-points, spin-polarised): 2.6 min on 16 vCPUs (AMD EPYC).", "Together these used 17 vCPU-hours."]}}